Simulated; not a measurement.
{"formula": "Pt9Ga2Sb", "space_group": "P4/mmm", "property": "relaxed structure and formation energy", "method": {"name": "r²SCAN", "program": "our DFT code", "known_error": "On alloys and other crystals with few anions or none in our tests, it missed measured formation enthalpies by 0.05 eV per atom and volumes by 1.5% on average. Its competing phases and elements may have used any of our builds. Put on one zero, their energies agreed within 0.13 meV per atom in nine of ten, but about one magnetic run in fifty ended in another state."}, "notes": ["A learned potential took the relaxation's first steps, and DFT finished it. No distortion of lower symmetry was looked for, except any that an order of spins or orbitals brings, so the crystal may be unstable against one.", "The values with spin–orbit coupling rest on a further run, with no atom moved. All the others leave it out. In our tests on six compounds, our DFT code and VASP differed by 0.01 eV per atom on average in the coupling's effect on the formation energy.", "The hull is built from a list of measured and predicted phases of these elements, in the same method. Most of those were relaxed by a learned potential and then loosely by DFT, which in a few left the potential's cell as it was.", "In our tests the cohesive energies of 22 transition metals missed by 0.4 eV per atom on average, and a compound carries its elements' errors in proportion.", "The states at the Fermi level are averaged over about 0.1 eV.", "A label such as Pt1 counts that element's sites, in the structure's order.", "The formation energy is relative to fcc Pt, α-Ga and rhombohedral Sb.", "Our list of phases has no other structure of this formula, so none was compared."], "structure": {"cell": {"a": 3.957, "c": 11.861}, "sites": [["Pt", "1a", 0, 0, 0], ["Pt", "2e", 0, 0.5, 0.5], ["Pt", "2g", 0, 0, 0.3367], ["Pt", "4i", 0, 0.5, 0.175], ["Ga", "2h", 0.5, 0.5, 0.3425], ["Sb", "1c", 0.5, 0.5, 0]], "relaxed_in": "r²SCAN", "before_relaxation": {"source": "a calculated one from the Alexandria database", "space_group": "P4/mmm", "cell": {"a": 3.991, "c": 11.976}, "sites": [["Pt", "1a", 0, 0, 0], ["Pt", "2e", 0, 0.5, 0.5], ["Pt", "2g", 0, 0, 0.3364], ["Pt", "4i", 0, 0.5, 0.1747], ["Ga", "2h", 0.5, 0.5, 0.3423], ["Sb", "1c", 0.5, 0.5, 0]]}}, "values": {"formation_energy_eV_per_atom": -0.38, "energy_above_hull_meV_per_atom": 28, "cohesive_energy_eV_per_atom": 5.33, "band_gap_eV": 0.0, "states_at_fermi_level_per_eV_per_atom": 0.44, "unenhanced_sommerfeld_coefficient_mJ_per_K2_per_mol_of_atoms": 1.05, "density_g_per_cm3": 18.03, "volume_Å3_per_atom": 15.48, "magnetic_order": "none", "formation_energy_with_spin_orbit_eV_per_atom": -0.346, "band_gap_with_spin_orbit_eV": 0.0, "states_at_fermi_level_with_spin_orbit_per_eV_per_atom": 0.44, "dimensions_of_bonding": 3, "is_polar": false, "nearest_neighbours_Å": {"Pt–Ga": 2.72, "Pt–Pt": 2.76, "Pt–Sb": 2.8}, "neighbours": {"Pt1": "4 Sb at 2.80 Å and 8 Pt at 2.87 Å [cuboctahedron]", "Pt2": "4 Ga at 2.72 Å and 8 Pt (4 at 2.77 and 4 at 2.80 Å) [cuboctahedron]", "Pt3": "8 Pt (4 at 2.76 and 4 at 2.77 Å) and 4 Ga at 2.80 Å [cuboctahedron]", "Pt4": "8 Pt (2 at 2.76, 4 at 2.80 and 2 at 2.87 Å), 2 Ga at 2.80 Å and 2 Sb at 2.87 Å [cuboctahedron]", "Ga": "12 Pt (4 at 2.72 and 8 at 2.80 Å) [cuboctahedron]", "Sb": "12 Pt (4 at 2.80 and 8 at 2.87 Å) [cuboctahedron]"}, "shortest_distances_of_other_pairs_Å": {"Ga–Ga": 3.74, "Sb–Sb": 3.96}, "lowest_mixture_of_other_formulas": [{"formula": "Pt3Ga", "space_group": "P4/mbm", "share_of_atoms": 0.667, "formation_energy_eV_per_atom": -0.48, "structure_is_from": "the Materials Project"}, {"formula": "Pt5Sb2", "space_group": "Cmcm", "share_of_atoms": 0.292, "formation_energy_eV_per_atom": -0.302, "structure_is_by_analogy": true}, {"formula": "Pt", "share_of_atoms": 0.042}], "energy_above_that_mixture_meV_per_atom": 28}, "notes_on_the_results": {"notes": ["The relaxed crystal is itself among the listed phases, one from Alexandria.", "No lower state came from starting with parallel spins."]}, "run_times": {"relaxation_and_ground_state": ["The learned potential PET-MAD, first guess at the structure, which DFT may not use (12 atoms): 12 s on 4 vCPUs (AMD EPYC).", "Our DFT code, r²SCAN single point, 5 runs (12 atoms): from 15 s (50 k-points, spin-polarised) to 24 s (486 k-points) on 4 vCPUs (AMD EPYC), summing to 96 s.", "Our DFT code, r²SCAN relaxation (12 atoms, 196 k-points, 5 steps): 12 s on 16 vCPUs (AMD EPYC).", "Our DFT code, r²SCAN single point with band energies (12 atoms, 256 k-points, bands at 126 k-points): 15 s on 16 vCPUs (AMD EPYC).", "Our DFT code, r²SCAN single point with density of states (12 atoms, 128 k-points, 1,024-point k-mesh for the density of states): 10 s on 16 vCPUs (AMD EPYC).", "Our DFT code, r²SCAN+SOC single point with density of states (12 atoms, 128 k-points, 1,024-point k-mesh for the density of states): 29 s on 16 vCPUs (AMD EPYC).", "Together these used 25 vCPU-minutes."]}}